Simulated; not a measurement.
{"formula": "DyNiGe2", "space_group": "Immm", "property": "optical response and colour of a metal", "method": {"name": "r²SCAN", "program": "our DFT code", "known_error": "In our tests on 21 metals, its reflectance near 633 nm missed the measured one by 4 percentage points in the median, but by 19 to 28 in copper, TiN and AuAl₂, and in an earlier test by 38 in VN."}, "notes": ["The spectrum is that of independent particles, without local fields or spin–orbit coupling. The free electrons' damping isn't calculated, but taken as 0.1 eV. The transitions between bands are smeared by 0.1 eV, and their lifetimes, which would smooth peaks and dips, are left out.", "A reflectance is a flat surface's at normal incidence, and the colour is that of its mirror reflection in daylight. They and ε are means over polarisations. The film is free-standing and has that mean ε, and the sunlight is AM1.5G. The sphere is far smaller than the wavelength, and a value for a range is a mean over photon energy.", "The 4f electrons of Dy are held in the core, so every transition from or to them is missing.", "The lowest plasmon is taken as the first energy at which ε₁ rises through zero with an ε₂ under 2, or under 5 if that zero is sharp. The strongest peak of energy loss can lie far higher. Over 8 eV ε₁ often grazes zero, so the plasmon can be many eV wide, and another zero could have counted. Its energy hasn't been tested against measurement.", "The remaining notes are on the crystal's structure and ground state.", "A real form can lie above another if it is made at high pressure or temperature. DFT can also misrank two forms, as r²SCAN puts rutile above anatase, and hcp Co above bcc.", "Dy is calculated as trivalent, with its 4f electrons held in the core, so their moment and levels are left out. Its PAW file is pslibrary's, regenerated with an added f projector that was set by agreement with VASP."], "values": {"unscreened_plasma_energy_of_free_electrons_eV": 3.98, "least_unscreened_plasma_energy_over_polarisations_eV": 2.89, "polarisation_of_plasmon_and_onset": "along a", "lowest_plasmon_eV": 16.6, "interband_onset_eV": null, "reflectance_percent": {"450 nm": 45, "550 nm": 50, "633 nm": 50, "650 nm": 50}, "permittivity_at_633_nm": {"ε1": 4.3, "ε2": 19}, "interband_ε2": {"0.5 eV": 45, "0.75 eV": 23, "1 eV": 22, "1.25 eV": 24, "1.5 eV": 23, "2 eV": 19, "3 eV": 16, "5 eV": 12}, "colour_CIELAB": {"L*": 76, "a*": -2, "b*": 4, "C*": 4}, "sunlight_absorbed_by_an_opaque_piece_percent": 46, "daylight_through_a_10_nm_film_percent": 24, "width_of_hyperbolic_range_eV": 0.0, "absorption_of_a_small_sphere_in_water_um2_per_um3": {"400 to 700 nm": 14, "700 to 1350 nm": 5.7}, "mean_interband_ε2_from_800_to_2500_nm": 25}, "structure": {"cell": {"a": 4.142, "b": 8.449, "c": 15.874}, "sites": [["Dy", "4g", 0, 0.2415, 0], ["Dy", "4i", 0, 0, 0.2043], ["Ni", "8l", 0, 0.2495, 0.3517], ["Ge", "4i", 0, 0, 0.4208], ["Ge", "4j", 0.5, 0, 0.0768], ["Ge", "8l", 0, 0.3423, 0.1961]], "relaxed_in": "r²SCAN", "starting_structure": "a measured one from the Crystallography Open Database"}, "ground_state": {"method": "r²SCAN", "program": "our DFT code", "energy_above_hull_meV_per_atom": 9, "magnetic_order_without_4f_moments": "none"}, "notes_on_the_results": {"notes": ["The free electrons' plasma energy is 3.98 eV (4.5 along a, 2.9 along b and 4.3 along c). The plasmon is given for light polarised along a, where the crystal conducts best. That polarisation's ε₁ first rises through zero at 1.20 eV, but with an ε₂ of 15 that is too damped to count as a plasmon. The lowest zero that is sharp, or has little loss, is the plasmon at 16.60 eV.", "For light polarised along a, the ε₂ of the transitions between bands is already over 1 at 0.3 eV, the lowest energy that is looked at, so no onset is given. A clear window, in which it stays under 1 just above the plasmon, is looked for only where the plasmon lies under 5 eV.", "At 633 nm, depending on the polarisation, it reflects 47% along a, 51% along b and 51% along c, a contrast of 4 points.", "The absorption of a small sphere of it in water has no strong, clear peak between 0.5 and 5 eV, but rises to 47 μm² per μm³ by 5 eV. The sphere's plasmon needs ε₁ near −3.5 and a small ε₂.", "From 0.71 eV to 1.77 eV, ε₁ is negative for one polarisation and positive for another, and that is the widest of several such stretches. But to count as hyperbolic it has to be larger in size than ε₂ in both, and no such range is 0.05 eV wide. Within that stretch it comes nearest at 0.89 eV, where ε is −11 + 19i along a, 12 + 21i along b and −9.2 + 27i along c.", "The remaining notes are on the crystal's structure and ground state.", "The crystal lies 9 meV per atom above another structure of this formula, one from the Materials Project in space group Cmcm."]}, "run_times": {"this_property": ["Our DFT code, r²SCAN single point with independent-particle optics (16 atoms, 225 k-points, 238 bands, k·p interpolation between the k-points): 5.0 min on 4 vCPUs (AMD EPYC)."]}}